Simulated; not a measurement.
{"formula": "CaCrO4", "space_group": "Cmcm", "property": "relaxed structure and formation energy", "method": {"name": "r²SCAN", "program": "dft", "known_error": "On oxides and halides in our tests, it missed measured formation enthalpies by 0.07 eV per atom and volumes by 1% on average. Its competing phases and elements may have used any of our builds. Put on one zero, their energies agreed within 0.13 meV per atom in nine of ten, but about one magnetic run in fifty ended in another state."}, "notes": ["A learned potential took the relaxation's first steps, and DFT finished it. No distortion of lower symmetry was looked for, except any that an order of spins or orbitals brings, so the crystal may be unstable against one.", "The hull is built from a list of measured and predicted phases of these elements, in the same method. Most of those were relaxed by a learned potential and then loosely by DFT, which in a few left the potential's cell as it was.", "In our tests the cohesive energies of 22 transition metals missed by 0.4 eV per atom on average, and a compound carries its elements' errors in proportion.", "A label such as O1 counts that element's sites, in the structure's order.", "The formation energy is relative to fcc Ca, antiferromagnetic bcc Cr and O₂ molecules.", "In a chromate or an alkali metal's vanadate, the gap in r²SCAN can be too wide, as four were by 15 to 23% in our tests."], "values": {"formation_energy_eV_per_atom": -2.488, "energy_above_hull_meV_per_atom": 41, "cohesive_energy_eV_per_atom": 5.31, "band_gap_eV": 3.04, "gap_is_direct": true, "least_direct_gap_eV": 3.04, "density_g_per_cm3": 2.84, "volume_Å3_per_atom": 15.19, "magnetic_order": "none", "dimensions_of_bonding": 3, "is_polar": false, "nearest_neighbours_Å": {"Cr–O": 1.62, "Ca–O": 2.34}, "neighbours": {"Ca": "6 O (2 at 2.34 and 4 at 2.36 Å) [CaO₆ octahedron, angles 77 to 103°]", "Cr": "4 O (2 at 1.62 and 2 at 1.67 Å) [CrO₄ tetrahedron]", "O1": "1 Cr at 1.62 Å and 1 Ca at 2.34 Å", "O2": "1 Cr at 1.67 Å and 2 Ca at 2.36 Å"}, "shortest_distances_of_other_pairs_Å": {"Ca–Cr": 3.58, "Ca–Ca": 3.68}, "lowest_mixture_of_other_formulas": [{"formula": "Ca2Cr2O7", "space_group": "P-1", "share_of_atoms": 0.917, "formation_energy_eV_per_atom": -2.568, "structure_is_by_analogy": true}, {"formula": "O2", "space_group": "C2/m", "share_of_atoms": 0.083, "formation_energy_eV_per_atom": -0.028, "structure_is_from": "the Materials Project"}], "energy_above_that_mixture_meV_per_atom": -132}, "measured": ["Measured on CaCrO4 (I41/amd): density 3.12 g/cm³.", "Measured on CaCrO4 (chromatite, I41/amd): density 3.142 g/cm³ (X-ray density from cell).", "Measured on CaCrO4 (chromatite, I41/amd): density 3.142 g/cm³ (from unit cell).", "Measured on CaCrO4 (I41/amd): formation enthalpy -1379 kJ/mol (298.15 K).", "Measured on CaCrO4 (tetragonal, I41/amd): formation enthalpy -1379 kJ/mol, or -2.382 eV/atom.", "Measured on CaCrO4 (tetragonal, I41/amd): formation enthalpy -1379 kJ/mol.", "Measured on CaCrO4 (I41/amd): volume 13.89 Å³/atom (diffraction)."], "structure": {"cell": {"a": 5.674, "b": 8.735, "c": 7.357}, "sites": [["Ca", "4a", 0, 0, 0], ["Cr", "4c", 0, 0.3657, 0.25], ["O", "8f", 0, 0.2611, 0.0689], ["O", "8g", 0.2416, 0.474, 0.25]], "relaxed_in": "r²SCAN", "before_relaxation": {"source": "a guess, made by putting other elements into another crystal's structure, and relaxing or resizing it with learned potentials", "space_group": "Cmcm", "cell": {"a": 5.647, "b": 8.877, "c": 7.343}, "sites": [["Ca", "4a", 0, 0, 0], ["Cr", "4c", 0, 0.3621, 0.25], ["O", "8f", 0, 0.2583, 0.0679], ["O", "8g", 0.2424, 0.47, 0.25]]}}, "notes_on_the_results": {"notes": ["Through its 6 O, Ca shares edges with 2 Ca, and corners with 6 Cr. Through its 4 O, Cr shares corners with 6 Ca.", "The crystal lies 41 meV per atom above another structure of this formula, a measured one (COD 1010939) in space group I4_1/amd. That structure has a formation energy of −2.529 eV per atom and 13.6 Å³ per atom, and is listed with 12 atoms in its primitive cell. On its own mesh of k-points, that structure's gap is 2.6 eV in r²SCAN.", "The relaxed crystal is itself among the listed phases, one built by analogy with a form of MgCrO₄.", "No moments survive from a start with parallel spins.", "The band gap is direct, at Γ. The valence bands are as high at a point near k = (0, 0, 0.35), to within 0.01 eV. Here k is in the reciprocal axes of the conventional cell."]}, "run_times": {"relaxation_and_ground_state": ["The learned potential PET-OMat, first guess at the structure, which DFT may not use (12 atoms): 8 s on 4 vCPUs (AMD EPYC).", "r²SCAN single point, 2 runs (12 atoms): 11 s (48 k-points, spin-polarised) and 13 s (245 k-points) on 4 vCPUs (AMD EPYC).", "r²SCAN relaxation (12 atoms, 48 k-points, 7 steps): 12 s on 4 vCPUs (AMD EPYC).", "r²SCAN single point with band energies, 4 runs (12 atoms, 48 k-points): from 7 s (bands at 6 k-points) to 15 s (bands at 78 k-points) on 4 vCPUs (AMD EPYC), summing to 39 s.", "Together these used 5.5 vCPU-minutes."]}}